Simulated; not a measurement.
{"material": "amorphous SiO₂/largely crystalline HfO₂ with an oxide layer of 75% Ac and 25% Ce", "family": "dipole layers between amorphous silica and largely crystalline hafnia", "design": {"dopant": "Ac", "codopant": "Ce", "share": 25}, "added_cations_1e14_per_cm2": {"Ac": 5.44, "Ce": 1.81}, "method": "Learned potentials made this structure. NEP89 quenched the two films, and PET-MAD relaxed them, and then, with every mass set to 25 u, melted the middle of the stack at 5000 K, held it at 3200 K for 4.5 ps, cooled it to 1400 K in 9 ps and then to 100 K, and relaxed it. r²SCAN at 500 eV (PAW, Γ point, dipole correction) then relaxed it for up to 12 steps, towards 0.12 eV/Å. Atoms tagged 0 stayed where the potentials put them, and those tagged 2 moved as one body. The undoped stacks' and crystalline oxides' values were calculated beforehand in the DFT code, with the same PAW files. A threshold shift is the vacuum step of a blank, which is the same stack with a layer of HfO₂, less this stack's.", "check_against_measurements": "This method missed its check: for six elements, differences between mean shifts were 0.32 V off, where 0.25 was allowed and predicting no change gives 0.44. That supports a large change's direction, and not its size. The other quantities are unchecked. No measured shift was compared for Ac. No measured shift was compared for Ce.", "limits": "There is no silicon channel, gate metal or fixed charge, and the layer was put at the interface by hand. The potentials have no explicit long-range electrostatics. PET-MAD's energies favour large dipoles more than r²SCAN's do, so it probably exaggerates differences between layers. The slab's free faces can set its gap. The melt's height is fixed by an assumed volume for each oxide, which the added thickness mostly repeats.", "note": "This is one small glass. Its step scatters from glass to glass by 0.6 to 1.2 V, depending on the layer, so only the mean of many is a prediction. A state's shares are as the DFT code divides it among the atoms, and another division would give other shares.", "zero_of_the_shifts": "The blank only adds HfO₂ to HfO₂, which should shift nothing, yet its vacuum step lies 0.26 ± 0.05 V from that of the stack with no layer, for an unknown cause. So the zero of these shifts is unsure by about that much, and those from the blank were mostly more negative than the measured ones.", "threshold_shift_of_all_cells_V": {"mean": -0.518, "standard_error": 0.067, "cells": 126, "mean_from_the_stack_with_no_layer": -0.249}, "r2SCAN": {"vacuum_step_hafnia_less_silica_eV": -0.563, "slab_gap_eV": 1.814, "highest_filled_state_shares": {"Si": 0.0, "O": 0.93, "Hf": 0.01, "Ac": 0.03, "Ce": 0.03}, "lowest_empty_state_shares": {"Si": 0.0, "O": 0.03, "Hf": 0.0, "Ac": 0.0, "Ce": 0.96}, "threshold_shift_V": -1.053, "largest_force_left_eV_per_angstrom": 0.167, "dopants": {"Ac": {"effective_coordination_number": 5.07, "oxygen_bond_angstrom": 2.509, "share_of_its_oxygens_on_Si": 0.39, "share_of_its_oxygens_on_Hf": 0.48}, "Ce": {"effective_coordination_number": 3.99, "oxygen_bond_angstrom": 2.142, "share_of_its_oxygens_on_Si": 0.11, "share_of_its_oxygens_on_Hf": 0.56}}, "Si_O_Si_bridges": 44, "oxygens_on_one_Si": 8, "O_O_bonds": 0}, "structure_from_the_learned_potentials": {"cell_angstrom": [10.5, 10.5, 30.0], "elements": "Si O Si O O O O O O Si O O O O Si Si O Si O Si O O O O Si O Si Si O O Si O O Si Si Si O O O Si O Si O O O Si Si Si Si O O O O O O O O O O O Si Si O O Si O O Si O O O O Hf O O O O O O O O O O O Hf Hf Hf O Hf O O O O O Hf Hf O O Hf O Hf O O O Hf O O O O Hf Hf O O Hf O O O O Hf Hf O O Hf Hf O O Hf O O Hf O O O Hf Hf O O O Hf O Hf O Hf O O O O O O O O O Ac Ac O O O Ce Ac Ac O Ac Ac O Ce", "tags": "111010101100101011100001100001100000100110101101111001101110001000011100111121222112111212221112212122221211222122212111211211122111122112212222111111111111111111111", "positions_angstrom": [[6.798, 9.031, 11.062], [0.931, 1.796, 12.966], [2.666, 8.552, 11.92], [9.895, 1.526, 6.33], [3.424, 3.931, 12.671], [2.95, 8.216, 5.608], [3.711, 8.32, 13.073], [3.954, 6.67, 9.033], [9.138, 2.958, 12.322], [2.144, 0.715, 13.033], [7.539, 0.433, 5.561], [5.524, 9.154, 5.533], [1.484, 7.359, 11.88], [8.316, 4.594, 7.973], [8.906, 0.516, 14.767], [4.426, 3.384, 8.856], [3.392, 1.352, 12.157], [7.227, 4.519, 9.139], [10.419, 1.204, 10.623], [0.412, 2.685, 6.873], [1.203, 8.597, 7.519], [1.874, 0.763, 8.497], [1.94, 2.366, 6.456], [7.409, 5.966, 9.878], [8.14, 6.302, 11.271], [10.326, 4.081, 6.308], [7.068, 9.426, 6.003], [8.041, 10.284, 8.603], [0.317, 2.795, 8.502], [5.723, 8.353, 10.048], [10.015, 1.578, 12.175], [9.375, 7.399, 7.553], [2.1, 6.208, 7.102], [9.219, 7.242, 5.936], [4.06, 9.236, 6.262], [2.875, 1.327, 7.307], [1.204, 7.898, 14.836], [3.12, 4.274, 8.527], [8.546, 5.795, 5.611], [7.636, 3.547, 11.944], [7.489, 1.276, 15.082], [1.636, 7.568, 6.329], [7.801, 7.83, 11.661], [5.764, 4.244, 8.502], [7.518, 3.436, 10.327], [3.294, 2.885, 11.486], [8.265, 1.59, 6.438], [4.302, 8.235, 9.3], [0.587, 6.824, 10.637], [4.53, 3.012, 10.428], [7.703, 10.042, 10.143], [0.289, 7.352, 5.403], [3.415, 0.221, 6.264], [9.78, 6.136, 11.335], [3.18, 8.771, 10.375], [9.588, 9.929, 8.267], [7.648, 5.166, 12.348], [6.495, 2.966, 12.874], [9.208, 0.471, 13.069], [7.849, 1.303, 8.017], [10.303, 8.498, 8.317], [2.657, 5.803, 8.577], [1.444, 5.893, 9.662], [7.112, 9.356, 7.635], [8.732, 4.411, 6.43], [4.313, 8.902, 7.814], [8.168, 8.371, 5.402], [1.042, 1.803, 9.55], [1.674, 9.838, 12.312], [0.006, 8.104, 9.857], [4.19, 2.051, 7.953], [7.878, 3.098, 5.937], [4.346, 9.735, 19.311], [4.106, 8.281, 20.648], [2.386, 2.996, 18.472], [5.013, 0.034, 16.069], [0.766, 4.234, 24.598], [1.063, 8.242, 20.142], [4.267, 4.234, 24.598], [0.767, 9.483, 24.598], [9.519, 1.825, 22.588], [4.302, 0.679, 20.979], [5.818, 0.691, 18.884], [7.767, 9.482, 24.597], [0.618, 9.94, 19.154], [6.24, 1.335, 16.863], [5.86, 7.01, 20.474], [4.268, 9.482, 24.598], [2.552, 6.902, 20.461], [6.018, 9.8, 22.778], [6.016, 1.827, 22.588], [9.518, 9.799, 22.777], [0.954, 9.981, 17.248], [9.625, 5.841, 18.86], [0.73, 4.384, 18.724], [2.516, 8.332, 24.169], [4.264, 7.042, 24.535], [4.274, 5.787, 20.919], [9.518, 3.083, 24.17], [9.998, 1.523, 15.407], [4.268, 5.668, 23.068], [7.769, 4.233, 24.598], [7.77, 7.041, 24.538], [4.269, 1.793, 24.545], [9.722, 7.051, 20.434], [2.517, 4.552, 22.779], [2.337, 5.72, 18.839], [2.583, 0.386, 19.078], [9.518, 4.547, 22.776], [6.018, 3.082, 24.171], [9.518, 8.332, 24.169], [6.338, 3.082, 18.405], [0.767, 7.041, 24.542], [4.269, 0.42, 23.072], [2.512, 7.078, 22.584], [9.215, 8.669, 19.323], [0.768, 1.792, 24.544], [0.762, 0.666, 20.92], [7.787, 4.594, 18.916], [7.791, 10.077, 19.166], [2.519, 1.83, 22.59], [0.59, 3.989, 16.741], [9.506, 2.152, 20.461], [2.517, 3.084, 24.173], [9.541, 0.743, 19.013], [0.787, 5.847, 20.979], [2.548, 1.964, 20.404], [6.019, 4.55, 22.78], [6.018, 7.076, 22.586], [5.981, 2.119, 20.424], [7.701, 0.705, 20.888], [4.267, 3.142, 20.277], [5.3, 2.742, 15.683], [7.769, 0.418, 23.071], [0.767, 5.669, 23.068], [6.348, 8.656, 19.421], [7.563, 10.257, 17.25], [7.768, 1.791, 24.54], [0.769, 0.42, 23.071], [7.801, 6.175, 20.801], [7.77, 5.667, 23.069], [9.521, 7.075, 22.586], [6.017, 8.333, 24.168], [2.519, 9.804, 22.781], [7.691, 3.3, 20.625], [6.068, 5.868, 18.811], [9.398, 3.319, 18.733], [5.616, 7.082, 15.275], [1.984, 2.716, 10.515], [0.802, 3.174, 20.442], [9.036, 6.539, 14.791], [3.763, 8.518, 17.935], [5.006, 4.771, 14.397], [3.498, 8.394, 15.636], [7.82, 5.029, 16.884], [2.717, 0.498, 14.506], [8.874, 9.411, 15.035], [4.23, 4.462, 18.273], [7.447, 7.561, 16.468], [9.274, 4.124, 15.376], [3.848, 5.119, 16.412], [5.408, 0.89, 13.715], [1.653, 1.545, 16.53], [6.218, 9.823, 12.276], [10.134, 8.025, 13.776]]}, "structure_after_r2SCAN": {"cell_angstrom": [10.5, 10.5, 30.0], "elements": "Si O Si O O O O O O Si O O O O Si Si O Si O Si O O O O Si O Si Si O O Si O O Si Si Si O O O Si O Si O O O Si Si Si Si O O O O O O O O O O O Si Si O O Si O O Si O O O O Hf O O O O O O O O O O O Hf Hf Hf O Hf O O O O O Hf Hf O O Hf O Hf O O O Hf O O O O Hf Hf O O Hf O O O O Hf Hf O O Hf Hf O O Hf O O Hf O O O Hf Hf O O O Hf O Hf O Hf O O O O O O O O O Ac Ac O O O Ce Ac Ac O Ac Ac O Ce", "tags": "111010101100101011100001100001100000100110101101111001101110001000011100111121222112111212221112212122221211222122212111211211122111122112212222111111111111111111111", "positions_angstrom": [[6.852, 8.944, 11.039], [0.901, 1.718, 12.876], [2.704, 8.518, 11.897], [9.895, 1.526, 6.33], [3.405, 3.747, 12.694], [2.95, 8.216, 5.608], [3.723, 8.402, 13.082], [3.954, 6.67, 9.033], [9.135, 2.853, 12.263], [2.103, 0.628, 12.902], [7.539, 0.433, 5.561], [5.524, 9.154, 5.533], [1.593, 7.262, 11.796], [8.316, 4.594, 7.973], [8.894, 0.29, 14.598], [4.426, 3.384, 8.856], [3.337, 1.204, 11.971], [7.232, 4.475, 9.139], [10.408, 1.13, 10.538], [0.412, 2.685, 6.873], [1.203, 8.597, 7.519], [1.874, 0.763, 8.497], [1.94, 2.366, 6.456], [7.428, 5.898, 9.901], [8.166, 6.209, 11.296], [10.326, 4.081, 6.308], [7.068, 9.426, 6.003], [8.041, 10.284, 8.603], [0.317, 2.795, 8.502], [5.778, 8.292, 10.001], [9.989, 1.461, 12.087], [9.375, 7.399, 7.553], [2.1, 6.208, 7.102], [9.219, 7.242, 5.936], [4.06, 9.236, 6.262], [2.875, 1.327, 7.307], [1.442, 7.24, 14.707], [3.12, 4.274, 8.527], [8.546, 5.795, 5.611], [7.62, 3.409, 11.894], [7.419, 0.943, 14.88], [1.636, 7.568, 6.329], [7.83, 7.74, 11.644], [5.764, 4.244, 8.502], [7.521, 3.344, 10.273], [3.281, 2.786, 11.451], [8.265, 1.59, 6.438], [4.338, 8.224, 9.296], [0.6, 6.784, 10.605], [4.522, 2.993, 10.415], [7.735, 9.992, 10.134], [0.289, 7.352, 5.403], [3.415, 0.221, 6.264], [9.817, 6.084, 11.334], [3.236, 8.785, 10.366], [9.588, 9.929, 8.267], [7.659, 5.031, 12.324], [6.473, 2.775, 12.777], [9.193, 0.323, 12.909], [7.849, 1.303, 8.017], [10.303, 8.498, 8.317], [2.657, 5.803, 8.577], [1.403, 5.847, 9.602], [7.112, 9.356, 7.635], [8.732, 4.411, 6.43], [4.313, 8.902, 7.814], [8.168, 8.371, 5.402], [1.036, 1.791, 9.534], [1.596, 9.729, 12.244], [0.011, 8.08, 9.854], [4.19, 2.051, 7.953], [7.878, 3.098, 5.937], [4.626, 9.408, 19.091], [4.566, 8.057, 20.538], [2.68, 2.669, 18.224], [4.943, -0.34, 16.288], [1.074, 3.893, 24.237], [1.262, 7.927, 20.005], [4.576, 3.893, 24.237], [1.076, 9.142, 24.237], [9.828, 1.484, 22.228], [4.558, 0.322, 20.635], [6.144, 0.338, 18.706], [8.076, 9.141, 24.236], [0.92, 9.509, 18.844], [6.324, 1.032, 16.722], [6.178, 6.69, 20.12], [4.577, 9.142, 24.237], [2.931, 6.733, 20.001], [6.327, 9.459, 22.417], [6.324, 1.486, 22.228], [9.827, 9.458, 22.416], [1.302, 9.39, 16.934], [9.888, 5.507, 18.49], [1.028, 4.101, 18.507], [2.825, 7.991, 23.808], [4.573, 6.701, 24.175], [4.574, 5.508, 20.526], [9.827, 2.742, 23.81], [9.983, 1.275, 15.273], [4.576, 5.326, 22.707], [8.078, 3.892, 24.238], [8.078, 6.7, 24.178], [4.578, 1.452, 24.184], [10.026, 6.688, 20.1], [2.826, 4.211, 22.419], [2.653, 5.34, 18.551], [2.842, 0.047, 18.744], [9.827, 4.206, 22.415], [6.326, 2.741, 23.81], [9.827, 7.991, 23.808], [6.62, 2.718, 18.13], [1.076, 6.7, 24.181], [4.578, 0.08, 22.712], [2.82, 6.737, 22.223], [9.473, 8.294, 18.97], [1.077, 1.451, 24.183], [1.052, 0.311, 20.578], [8.088, 4.247, 18.563], [8.095, 9.743, 18.824], [2.828, 1.489, 22.229], [0.955, 3.714, 16.516], [9.812, 1.78, 20.104], [2.826, 2.743, 23.812], [9.891, 0.367, 18.627], [1.101, 5.492, 20.572], [2.825, 1.628, 20.072], [6.328, 4.209, 22.419], [6.327, 6.735, 22.225], [6.306, 1.822, 20.128], [8.049, 0.361, 20.551], [4.572, 2.801, 19.983], [5.184, 2.457, 15.719], [8.078, 0.076, 22.71], [1.076, 5.328, 22.707], [6.593, 8.283, 18.907], [7.782, 10.015, 16.953], [8.076, 1.45, 24.179], [1.078, 0.079, 22.71], [8.094, 5.831, 20.468], [8.078, 5.326, 22.708], [9.83, 6.734, 22.225], [6.326, 7.992, 23.807], [2.827, 9.463, 22.42], [8.005, 2.969, 20.308], [6.365, 5.509, 18.477], [9.699, 2.965, 18.414], [5.773, 6.868, 15.109], [1.959, 2.719, 10.492], [1.081, 2.82, 20.166], [9.225, 6.34, 14.536], [3.558, 7.874, 18.258], [5.2, 4.551, 14.287], [3.548, 7.872, 15.767], [8.024, 4.64, 16.538], [2.727, 0.429, 14.346], [9.039, 9.181, 14.826], [4.493, 4.111, 17.979], [7.652, 7.265, 16.281], [9.68, 3.906, 15.098], [4.057, 5.121, 16.266], [5.25, 0.634, 13.68], [1.749, 1.204, 16.408], [6.263, 9.72, 12.248], [10.391, 7.818, 13.745]]}, "run_times": ["melt and quench of 2 cells with the learned potential PET-MAD, 64 runs (165 atoms): 2,107 to 7,137 s each on 4 vCPUs (AMD EPYC, Intel Xeon).", "r²SCAN relaxation, 128 runs (165 atoms): 450 to 18,720 s each on 16 vCPUs (AMD EPYC, Intel Xeon).", "HSE06 single point, 4 runs (165 atoms): 809 to 3,202 s each on 16 vCPUs (AMD EPYC, Intel Xeon)."]}